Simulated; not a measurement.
{"formula": "MnPd2Te3", "space_group": "C2/m", "property": "Bader charges", "method": {"name": "r²SCAN, with Bader's analysis of the density", "program": "our DFT code", "known_error": "In our tests on over 100 crystals, our DFT code's and VASP's mean charges of an element differed by 0.01 e in the median, and by about 0.3 e at most, in perchlorates, where our DFT code's match a calculation with all the electrons."}, "notes": ["Sites are numbered by element in the order of the structure's list, and are given only where an element's atoms differ by 0.05 e or more.", "A Bader charge is not an oxidation state: in a salt it's usually smaller, and in an alloy it also counts how the atoms share the space.", "Our own script averages the atoms' charges, and gives any maximum of the density on a bond between two like atoms of a non-metal or metalloid to those atoms.", "Electrons between the atoms, as in an electride, count as an atom's unless the density has a maximum there.", "The values leave out spin–orbit coupling.", "The remaining notes are on the crystal's structure and ground state.", "r²SCAN can give a metal moments that are too large, or that the real one lacks, and can choose the wrong order."], "structure": {"cell": {"a": 20.056, "b": 4.084, "c": 7.142, "beta": 94.17}, "sites": [["Mn", "4i", 0.1473, 0, 0.0483], ["Pd", "4i", 0.2126, 0, 0.4114], ["Pd", "4i", 0.4564, 0, 0.8316], ["Te", "4i", 0.0812, 0, 0.3785], ["Te", "4i", 0.2498, 0, 0.7904], ["Te", "4i", 0.4099, 0, 0.1683]], "relaxed_in": "r²SCAN", "starting_structure": "a calculated one from the Alexandria database"}, "values": {"mean_charges_e": {"Mn": 0.92, "Pd": -0.23, "Te": -0.15}, "charges_of_unlike_sites_e": {"Te1": 0.01, "Te2": -0.19, "Te3": -0.28}, "mean_basin_volumes_Å3": {"Mn": 13.0, "Pd": 20.4, "Te": 30.7}}, "ground_state": {"method": "r²SCAN", "program": "our DFT code", "energy_above_hull_meV_per_atom": 130, "magnetic_order": "antiferromagnetic"}, "run_times": {"this_property": ["Our DFT code, r²SCAN single point with Bader charges (24 atoms, 144 k-points, spin-polarised): 96 s on 16 vCPUs (AMD EPYC)."]}}